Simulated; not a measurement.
{"formula": "LaNiBi", "space_group": "F-43m", "property": "lattice thermal conductivity", "of": {"temperature_K": 300}, "method": {"name": "the phonons' Boltzmann equation with three-phonon, four-phonon and isotope scattering, and wave-like tunnelling between branches, on forces from r²SCAN", "program": "The DFT code, phono3py 4.13 and FourPhonon 1.3, with our own scripts for the force constants", "known_error": "In our test of r²SCAN near 300 K on 44 crystals that are bonded in three dimensions, it lay typically 13% above single crystals' measured values and 50% above polycrystals', and one in ten was off by a factor of 2."}, "notes": ["The crystal is taken as perfectly ordered, and any mixing of its elements on one kind of site, as in a solid solution, would usually lower the conductivity, and greatly if their masses differ widely.", "The conductivity is a mean over directions, for the perfect lattice as it is at 0 K, whether or not that survives to this temperature.", "The force constants were fitted to the forces in 78 randomly displaced supercells, with Born charges found by perturbation theory with r²SCAN.", "The strongest bonds set the cubic forces' share, which says little of a loosely held atom.", "The carriers' medians are weighted by the heat that each mode carries, and that of the free path needn't be the product of the other two. These medians follow whichever modes still carry the heat, so more scattering can raise them.", "Branches are counted from the lowest at each wavevector.", "The phonons' mesh has 4,913 wavevectors, and a listed mode's share of the heat is that of all its equivalent wavevectors together. The modes nearest Γ also stand for the longer waves that the mesh misses, so their shares, and those of the lowest frequencies, depend on the mesh. The four-phonon rates are sampled at random, so the lifetime and share of a mode that is scattered mostly that way can be far off.", "Tunnelling between branches is in the conductivity, and is left out of the shares of the heat and of the medians.", "Wavevectors q are in the reciprocal axes of the conventional cell.", "The vibrations are calculated without spin–orbit coupling, which can shift them with such heavy atoms.", "The remaining notes are on the crystal's structure and ground state.", "Without spin–orbit coupling, the gap in r²SCAN of a compound of Pb, Bi or Po can be far wider than the real one, as it is in PbTe and Bi₂Te₃.", "With spin–orbit coupling a gap in r²SCAN is usually too narrow, so it needn't be nearer the real one than the gap without."], "caution": "The crystal's structure or ground state is in some doubt; see the notes after the results.", "values": {"conductivity_W_per_m_K": 3.4, "isotopically_pure_conductivity_W_per_m_K": 3.4, "conductivity_in_100_nm_grains_W_per_m_K": 2.8, "frequency_below_which_heat_is_carried_in_100_nm_grains_cm-1": {"50%": 68, "90%": 98}, "percent_of_heat_by_the_lowest_three_branches_in_100_nm_grains": 89, "lattice_thermal_diffusivity_mm2_per_s": 2.1, "isochoric_heat_capacity_MJ_per_m3_K": 1.61, "heat_carriers": {"median_free_path_nm": 12, "median_speed_km_per_s": 2.1, "median_lifetime_ps": 6.1, "percent_of_heat_capacity_that_carries_half_the_heat": 4.6}, "frequency_below_which_heat_is_carried_cm-1": {"50%": 65, "90%": 91}, "percent_of_heat_by_frequency_cm-1": {"0 to 20": 6, "20 to 40": 16, "40 to 60": 19, "60 to 80": 36, "80 to 100": 16, "100 to 120": 1, "120 to 140": 7, "over 140": 1}, "percent_of_heat_by_branch": {"1": 19, "2": 33, "3": 39, "4": 1, "5": 1, "6": 1, "7 to 9": 7}, "modes_that_carry_the_most_heat": [{"branch": 3, "at": "q = (2/17, 0, 0)", "equivalent_wavevectors": 6, "frequency_cm-1": 25, "speed_km_per_s": 4.3, "lifetime_ps": 48, "percent_of_heat": 3.0}, {"branch": 3, "at": "q = (3/17, 1/17, 1/17)", "equivalent_wavevectors": 24, "frequency_cm-1": 39, "speed_km_per_s": 4.0, "lifetime_ps": 12, "percent_of_heat": 1.9}, {"branch": 2, "at": "q = (2/17, 2/17, 0)", "equivalent_wavevectors": 12, "frequency_cm-1": 23, "speed_km_per_s": 2.7, "lifetime_ps": 43, "percent_of_heat": 1.9}, {"branch": 3, "at": "q = (5/17, 3/17, 1/17)", "equivalent_wavevectors": 48, "frequency_cm-1": 64, "speed_km_per_s": 3.4, "lifetime_ps": 8.0, "percent_of_heat": 1.6}, {"branch": 1, "at": "q = (1/17, 1/17, 1/17)", "equivalent_wavevectors": 8, "frequency_cm-1": 13, "speed_km_per_s": 2.5, "lifetime_ps": 48, "percent_of_heat": 1.4}, {"branch": 2, "at": "q = (1/17, 1/17, 1/17)", "equivalent_wavevectors": 8, "frequency_cm-1": 13, "speed_km_per_s": 2.5, "lifetime_ps": 48, "percent_of_heat": 1.4}, {"branch": 3, "at": "q = (1/17, 1/17, 1/17)", "equivalent_wavevectors": 8, "frequency_cm-1": 18, "speed_km_per_s": 3.5, "lifetime_ps": 23, "percent_of_heat": 1.4}, {"branch": 3, "at": "q = (4/17, 2/17, 0)", "equivalent_wavevectors": 24, "frequency_cm-1": 51, "speed_km_per_s": 3.8, "lifetime_ps": 10, "percent_of_heat": 1.4}], "heat_capacity_weighted_anharmonic_linewidth_percent_of_frequency": 2.0, "cubic_forces_at_classical_thermal_displacements_percent_of_harmonic": 16, "four_phonon_percent_of_heat_carrying_phonons_scattering": 22, "tunnelling_percent_of_conductivity": 3}, "structure": {"cell": {"a": 6.705}, "sites": [["La", "4a", 0, 0, 0], ["Ni", "4c", 0.25, 0.25, 0.25], ["Bi", "4b", 0.5, 0.5, 0.5]], "relaxed_in": "r²SCAN", "starting_structure": "a calculated one from the Open Quantum Materials Database"}, "ground_state": {"method": "r²SCAN", "program": "dft", "energy_above_hull_meV_per_atom": 115, "magnetic_order": "none"}, "notes_on_the_results": {"notes": ["The conductivity would be 33% higher without four-phonon scattering, and unchanged in the relaxation-time approximation.", "Our own correction for the longest sound waves, which phono3py's mesh samples poorly, gives 4% of the conductivity.", "The grains' walls are taken to scatter every phonon. The conductivity in grains includes 0.10 W/(m K) of tunnelling, which was calculated again with the walls' scattering added to the modes' widths.", "Tunnelling isn't calculated again for the mean values without four-phonon scattering and with one isotope of each element, but is held at 0.10 W/(m K).", "By the fitted force constants, the lowest optical mode at Γ is 108 cm⁻¹, with 80% of its kinetic energy on Ni and 20% on Bi; and the lowest mode of the waves that double the cell, at X, is 59 cm⁻¹, moving the atoms mostly along the wavevector, with 68% of its kinetic energy on Bi and 32% on La. A mode can be low because its atoms are heavy, so these shares needn't show which atom is held most loosely.", "A separate calculation of its harmonic spectrum, by frozen waves, found no imaginary mode at its own wavevectors.", "The remaining notes are on the crystal's structure and ground state.", "Learned potentials relaxed some other structures of this formula and put them higher, and DFT didn't calculate them, so one may still be lower."]}, "run_times": {"this_property": ["Drawing of randomly displaced supercells: 1 s on 4 vCPUs (AMD EPYC).", "r²SCAN single point, 66 runs: from 17 s (18 atoms, 12 k-points) to 46 s (30 atoms, 12 k-points) on 4 vCPUs (AMD EPYC), summing to 32 min.", "r²SCAN single point, 16 runs: from 11 s (27 atoms, 16 k-points) to 30 s (30 atoms, 30 k-points) on 16 vCPUs (AMD EPYC), summing to 4.7 min.", "r²SCAN DFPT permittivity and Born charges with their ground state (3 atoms, 7×7×7 k-mesh, further k-points of its own for the field's response): 27 s on 4 vCPUs (AMD EPYC).", "phono3py and FourPhonon, phonon Boltzmann transport with three-phonon scattering and randomly sampled four-phonon processes, after a fit of force constants to given forces (3 atoms, 4,913 three-phonon q-points): 2.1 min on 16 vCPUs (AMD EPYC).", "Together these used 4.0 vCPU-hours."]}}